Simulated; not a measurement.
{"material": "amorphous In₁₇Te₇₅Se₈", "nominal_atomic_percent": {"In": 17.0, "Se": 8.0, "Te": 75.0}, "how_its_cells_were_made": "A learned potential (a NEP) cooled 6 melts of about 100 atoms (starting temperature 1200 K) at 0.7 K/ps, under 0.3 GPa, and another, PET-MAD, annealed them. VASP, in r²SCAN+rVV10 without spin, then relaxed each glass's atoms and volume at 0 K. The melts were cooled under a load, which was chosen to bring six trial glasses near their measured densities. So fast a quench leaves more disorder than a real glass has, and the composition may really crystallise or unmix.", "cell": "Number 4 of 6. One cell's values scatter about the glass's.", "atoms_in_the_cell": {"In": 18, "Se": 8, "Te": 77}, "structure": {"method": "A learned potential's quench, last relaxed in r²SCAN+rVV10 by our DFT code.", "cubic_cell_side_angstrom": 15.368, "positions_angstrom": {"In": [[10.6, 5.1, 11.84], [8.51, 7.36, 13.17], [0.69, 2.29, 8.38], [7.41, 3.47, 4.06], [0.38, 9.02, 9.0], [3.64, 13.49, 11.83], [12.66, 11.46, 6.5], [13.1, 1.07, 11.74], [14.94, 13.89, 4.21], [11.56, 15.16, 4.32], [0.19, 2.31, 4.67], [1.79, 6.85, 4.27], [11.99, 9.55, 10.38], [4.48, 6.47, 15.28], [1.89, 1.82, 11.97], [15.11, 5.5, 11.21], [3.98, 3.78, 6.35], [6.97, 2.29, 7.67]], "Se": [[5.52, 4.31, 8.32], [4.1, 0.58, 12.54], [10.05, 7.56, 10.94], [5.92, 1.77, 5.31], [9.87, 5.44, 14.29], [12.68, 12.53, 4.1], [2.26, 1.72, 6.3], [13.98, 0.77, 3.23]], "Te": [[6.89, 3.52, 1.29], [4.37, 0.12, 9.14], [11.32, 10.5, 1.51], [4.56, 5.36, 4.08], [3.39, 9.24, 5.19], [9.82, 13.49, 12.45], [7.0, 8.48, 8.05], [9.86, 1.46, 13.42], [6.17, 6.4, 11.82], [12.82, 3.55, 15.02], [13.96, 8.18, 1.37], [14.95, 5.24, 14.16], [4.8, 13.36, 0.34], [11.42, 6.18, 2.05], [3.98, 4.54, 13.29], [9.82, 2.59, 7.02], [1.59, 5.65, 6.9], [4.33, 9.64, 2.45], [10.42, 10.49, 14.18], [9.76, 5.34, 7.38], [2.41, 7.76, 1.43], [1.71, 3.12, 14.47], [11.15, 9.15, 7.34], [0.43, 10.22, 0.95], [13.86, 1.07, 14.46], [0.74, 4.39, 2.81], [12.74, 0.49, 7.23], [7.08, 0.04, 9.28], [4.09, 10.66, 9.34], [2.83, 7.89, 8.1], [1.76, 7.36, 12.5], [10.22, 2.59, 4.06], [7.02, 6.29, 1.08], [10.48, 0.31, 10.68], [7.38, 2.38, 12.82], [3.71, 14.08, 6.77], [12.73, 3.71, 10.64], [7.15, 10.8, 3.17], [5.97, 7.77, 5.55], [2.94, 11.98, 14.25], [13.68, 12.0, 9.74], [2.85, 0.41, 2.98], [7.2, 14.87, 2.48], [12.95, 5.72, 4.34], [9.95, 8.43, 2.79], [2.15, 13.16, 3.55], [7.3, 9.47, 14.52], [8.71, 10.51, 7.38], [11.16, 14.7, 1.38], [0.18, 13.29, 13.71], [12.78, 7.42, 14.07], [2.04, 12.43, 9.78], [15.36, 10.82, 6.89], [0.16, 0.25, 10.38], [14.23, 12.56, 0.66], [9.01, 12.76, 1.74], [9.3, 14.37, 5.9], [7.1, 13.71, 13.68], [8.44, 6.02, 5.04], [0.69, 9.78, 11.77], [5.43, 12.01, 7.18], [14.42, 8.06, 4.48], [8.08, 4.13, 10.77], [13.9, 3.24, 6.83], [6.06, 12.14, 11.67], [13.24, 10.01, 13.08], [3.37, 0.42, 0.15], [13.68, 7.2, 9.38], [11.0, 13.38, 7.87], [13.03, 13.11, 12.21], [2.0, 4.03, 10.16], [15.1, 14.49, 6.98], [3.41, 3.7, 2.15], [9.55, 1.67, 1.17], [5.95, 13.04, 4.21], [9.52, 11.06, 11.12], [4.83, 8.6, 13.34]]}}, "density": {"method": "The volume that VASP's r²SCAN+rVV10 gave after the learned potential's quench.", "known_error": "It was about 4% under the measured density in 32 chalcogenide glasses and films.", "g_per_cm3": 5.73}, "thermal_conductivity": {"method": "Calculated by the harmonic theory of Allen and Feldman, in r²SCAN+rVV10 without spin, by our plane-wave PAW DFT code. That relaxed the cell's atoms again at its volume, to 0.003 eV/Å, and found its force constants by perturbation theory, at 300 eV and Γ. They were interpolated to 4×4×4 wavevectors. The long-ranged forces of the Born charges are left out in this cell, where the filled and empty levels at that k-point, which may be a defect's, lie within 0.5 eV, and the levels there are smeared by 0.05 eV. A mode's diffusivity sums its couplings to the others by the heat flux, and we gave that sum's delta function a Gaussian's standard deviation of 0.26 meV, which is four spacings of the lower half of the modes. The modes have Bose–Einstein statistics, and the structure is frozen at every temperature. Anharmonicity, the long free paths of sound waves, any electrons' heat and a film's interfaces are left out.", "known_error": "It usually reads low, and it failed its check on changes. For about 35 chalcogenide glasses and films at room temperature, it gave a median of about 0.75 of the measured value, and 0.6 to 1.15 for eight in ten. Most bulk selenides read about 0.7, as did Ge₂Sb₂Te₅, the best-measured film, while one laboratory's films and two Te-rich glasses mostly read high. It followed the changes among bulk Ge–Ga–Se glasses, but among like tellurides it did worse than assuming none. Other temperatures are unchecked, and many such glasses soften or crystallise below 600 K.", "cautions": ["Some of these results are doubtful; see the notes after them."], "at_300_k_w_per_m_k": 0.134, "along_x_y_and_z_at_300_k_w_per_m_k": [0.144, 0.137, 0.122], "by_temperature_w_per_m_k": {"100 K": 0.127, "150 K": 0.131, "200 K": 0.133, "250 K": 0.134, "300 K": 0.134, "400 K": 0.135, "500 K": 0.135, "600 K": 0.135}, "notes_on_the_results": {"cautions": ["In this cell, some interpolated modes away from Γ are imaginary, and are left out."]}}, "run_times": ["r²SCAN+rVV10 relaxation, perturbation theory and Allen–Feldman sums in our DFT code (103 atoms): 2,724 s on 16 vCPUs (AMD EPYC)."]}